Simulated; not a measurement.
{"formula": "Sr3Zn3Ge2", "space_group": "Cmcm", "property": "orbital make-up of the electronic states", "method": {"name": "r²SCAN, with Löwdin's projections of the states", "program": "our DFT code", "known_error": "In our tests on 61 crystals, our DFT code and VASP agreed within 0.05 eV on a centre and 1 point on a share nine times in ten, but another choice of orbitals often changes a share by 10 to 60% of itself, and typically moves a centre by 0.1 eV, or by 0.3 for an early metal's d and 0.7 for a metal's p."}, "notes": ["Our DFT code projects the states on free atoms' orbitals, made orthogonal by Löwdin's method, and our own script averages over energy, so counts and shares are approximate.", "A shell's centre is the mean energy of the middle 80% of its filled states, over all its element's atoms, and its marks are the means around their 10% and 90% points. Its count includes its share of the bonds, so a formally empty shell has one too.", "In our tests against measurement (in arXiv:1505.05245 and arXiv:2007.11150), r²SCAN put the d states of Zn and Cd 1.6 to 3.2 eV too high.", "Energies are from the Fermi level, and states are counted down to −17 eV. A shell may have gaps between its marks, so its centre is a mean and needn't be a level. Weight in a distant band can pull a mark far out, and the centre too.", "Densities of states are of both spins, and are converged to about 5%, except beside narrow peaks and in dips. Those at the Fermi level are averaged over about 0.1 eV, so beside a steep edge they take in its tail.", "The rest of the states lies in shells that aren't named, such as most elements' outer s, or in no orbital, as between the atoms. Most metals' empty p shells aren't projected on, so their neighbours' counts and shares take in part of that weight.", "The empty d shell of Sr is projected on for the shares, and not for the counts.", "The d shell of Sr is wide enough to take in part of the neighbours' states, so its weight at the Fermi level can be too high."], "values": {"filled_shells": {"Zn 3d": {"electrons_per_atom": 10.0, "centre_eV": -7.34, "lower_mark_eV": -7.7, "upper_mark_eV": -7.1}, "Ge 4s": {"electrons_per_atom": 1.7, "centre_eV": -8.16, "lower_mark_eV": -9.2, "upper_mark_eV": -3.7}, "Ge 4p": {"electrons_per_atom": 4.2, "centre_eV": -1.89, "lower_mark_eV": -4.6, "upper_mark_eV": -0.6}}, "states_at_the_fermi_level_per_eV_per_atom": 0.38, "mean_states_per_eV_per_atom_in_ranges_from_the_fermi_level": {"−1.5 to 0 eV": 0.55, "−0.3 to 0 eV": 0.41, "0 to 0.3 eV": 0.56, "0 to 1.5 eV": 0.41}, "shares_at_the_fermi_level_percent": {"Sr 4d": 48, "Ge 4p": 19, "Ge 4s": 1, "Zn 3d": 1, "the rest": 32}, "states_at_the_fermi_level_per_eV_per_atom_of_its_element": {"Sr 4d": 0.49, "Zn 3d": 0.006, "Ge 4s": 0.009, "Ge 4p": 0.29}}, "structure": {"cell": {"a": 4.315, "b": 11.81, "c": 16.49}, "sites": [["Sr", "4c", 0, 0.0625, 0.25], ["Sr", "8f", 0, 0.3526, 0.0908], ["Zn", "4c", 0, 0.7741, 0.25], ["Zn", "8f", 0, 0.0728, 0.0567], ["Ge", "8f", 0, 0.3558, 0.6141]], "relaxed_in": "r²SCAN", "starting_structure": "a calculated one from the Alexandria database"}, "ground_state": {"method": "r²SCAN", "program": "our DFT code", "energy_above_hull_meV_per_atom": 65, "magnetic_order": "none"}, "notes_on_the_results": {"notes": ["Within 1.5 eV of the Fermi level the density of states, per eV and atom and averaged over about 0.1 eV, is highest (0.75) at −0.85 eV. It stays above half of that from −2.18 to +0.42 eV, which reaches beyond those 1.5 eV. Within 1.5 eV of the Fermi level it is lowest (0.22) at +0.75 eV."]}, "run_times": {"this_property": ["Our DFT code, r²SCAN single point with density of states, 2 runs (16 atoms, 243 k-points, 1,024-point k-mesh for the density of states): 72 s to 2.6 min each on 16 vCPUs.", "Of these, the runs added for the analysis of the shells (methods run: r²SCAN) used 19 vCPU-minutes.", "Of these, the runs added for the analysis of the Fermi level (methods run: r²SCAN) used 42 vCPU-minutes.", "A calculation may also rest on runs that weren't added for it."]}}